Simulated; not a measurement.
{"property": "core-level binding energies and their shifts (XPS)", "surface": "amorphous Al₂O₃ with 7.2 OH per nm²", "species": "CF3COOH (trifluoroacetic acid), adsorbed whole. No atom of it is within bonding distance of the surface. It donates 1 hydrogen bond and accepts 1 hydrogen bond.", "structure_from": "r²SCAN+rVV10 in our DFT code relaxed it, after a search with a learned potential. It's the lowest structure found in which the adsorbate stays whole, but the search also met a lower product of a reaction. In that functional it lies at -1.41 eV from the clean slab and the free adsorbate.", "series": ["Core levels after adsorption of the carboxylic acids, RCOOH, on amorphous Al₂O₃ with 7.2 OH per nm², changing the group R", "Core levels after adsorption of CF3COOH on hydroxylated amorphous oxides, changing the oxide"], "slab": "The slab was cut from a glass that the learned potential PET-MAD-S 1.6 quenched from the melt, and that r²SCAN+rVV10 relaxed to zero stress. Its lower part is held, and carries three split water molecules. That potential placed the water, and annealed the slab, and r²SCAN+rVV10 then chose among several forms. Here its cell has 36 Al, 63 O, 15 H, 2 C and 3 F in all, on 1.11 nm², which makes 0.90 of the added species per nm². This is one patch of 1.1 nm² of one glass, whose sites differ from each other and from other patches'. The clean face is metastable, as a rearranged form of a slab of 111 atoms lies about 1.0 eV lower in r²SCAN+rVV10.", "definition": "A binding energy is the energy that takes one electron out of that atom's core shell, with the other electrons relaxed and the nuclei held, as in the main line of an X-ray photoelectron spectrum (XPS). It counts from the clean face's vacuum level, with the substrate's own lines held where they are on the clean face, as spectra are aligned in practice. A measured spectrum counts from the sample's Fermi level, and so lies several eV lower, so it's the distances between the lines here, the substrate's included, that compare with one. A shift is this line less the other, so that a positive one is a higher binding energy. Its initial-state part is the change in the depth of the shell's Kohn–Sham level without a hole, and its final-state part is the rest, which is negative where the hole is better screened. Satellites, multiplets and vibrations are left out.", "method": "Plane-wave PAW DFT in VASP 6.6.1, in r²SCAN, HSE06 and PBEsol, all on that one structure, with a cutoff of 450 eV, real-space projectors, Gaussian smearing of 0.05 eV, the Γ point, and the Coulomb kernel cut off across the vacuum. The PAW files are Al_GW, O, H, C and F. Each energy is the difference of two self-consistent total energies, with and without the hole (ΔSCF). The hole is spherical and has no spin, and the rest of the core is frozen. The runs have no spin. The electron leaves the slab. Our own classical correction turns the thin slab, with a hole in every cell, into a thick solid with one hole. It treats the hole as a charge in a layered dielectric (after Komsa and Pasquarello, Phys. Rev. Lett. 110, 095505, 2013), whose permittivity is the slab's own answer to a field in r²SCAN. With a hole the bands' fillings are held, with few or no empty bands, so VASP's warnings of too few bands and of their order are expected. The energy is minimised until a step gains under 3 meV, or for at most 16 steps (twice, if those still gain over 30), in PBEsol from the ground state's orbitals, and then in each other functional from the last one's. That aims at the state which grows out of the ground state, though where the hole pulls an empty level down, electrons can drift into it. Charges are Bader's, from critic2, and count the hole's own. They're only a rough guide to a shift, since a hole makes its atom's basin swell, and the border between two atoms of one element moves easily. So a species' gain of Bader electrons overstates what the hole draws from the slab, most of all where its atom is bonded to the surface. A bond here is a distance within about 0.4 Å of the sum of two covalent radii.", "scale": "The calculation gives only differences, so each functional is made to match one measured line of each element, which no shift depends on: F 1s at 694.31 eV in HF gas (as given by Beach, 1985); O 1s at 539.9 eV in H2O gas (as given by Ozaki et al., 2016); C 1s at 290.84 eV in CH4 gas (as given by Wang and Chong, 2025); Al 2p3/2 at 72.7 eV from the Fermi level in aluminium (as given by Preobrajenski et al., 2021), with HSE06 made to match r²SCAN on AlCl3 gas instead. ", "known_errors": "Our lab check was on OH, water and small molecules on oxides, half of them on TiO₂. r²SCAN missed 14 measured shifts between two lines of one element in one sample by 0.30 eV on average, or 11% of their mean size (HSE06 by 0.31 eV and PBEsol by 0.29 eV), and by 1.1 at most, and had the right sign in 14 of the 14 of 0.2 eV or more. It missed 4 distances between lines of unlike elements by 0.34 eV on average, or 0.16% (HSE06 by 0.26 eV and PBEsol by 0.53 eV), and by 0.5 at most. That met our own marks. It had no case like this one, with such a species on this sort of substrate, so these values' errors may be larger. The scale of Al is set in a metallic crystal, and carries over to other materials less well. On such scales r²SCAN's binding energies of gases were off from measurements by -0.1 to +0.1 eV for Sn, -1.2 to -0.3 eV for Ti, -1.1 to -0.3 eV for Cr, +0.3 to +0.4 eV for Fe and +0.2 to +0.9 eV for Co (at most 0.3%), and no other element was tested. A distance between such a line and another element's has that error too, and shifts between like compounds should be surer. On the molecules by which we chose the PAW files, r²SCAN's shifts differed on average from those of all-electron PySCF, whose whole core relaxes, by 0.03 eV for F (3%; 8 molecules; 0.01 eV in the final-state part alone), 0.03 eV for O (2%; 8 molecules; 0.05 eV in the final-state part alone), 0.05 eV for C (1%; 10 molecules; 0.03 eV in the final-state part alone) and 0.15 eV for Al (6%; 6 molecules; 0.09 eV in the final-state part alone). In tests on a few insulators and semiconductors, a line moved by 0.03 eV on average and 0.16 at most with the holes twice as far apart, at the same coverage (21 holes, in PBEsol); by 0.03 eV on average and 0.10 at most with a thicker slab (9 holes, in PBEsol); by 0.01 eV on average and 0.08 at most with a finer k-mesh (15 holes, in PBEsol); by 0.03 eV on average and 0.13 at most with a cutoff of 600 eV and exact projectors (9 holes, in r²SCAN). Between our thin slabs of one compound, the distance of the substrate's own lines from each other varies by up to about 0.4 eV (0.7 in SrTiO₃). No shift of a surface species from a free molecule was checked against measurements, and such a one also has the error of the face's vacuum level. The lines are for this coverage, and include the field of the species in the other cells. In three PBEsol tests outside metals, a quarter of the coverage moved a line by 0.14 to 0.37 eV, or 14 to 27% of the species' change to the vacuum level. A line also depends on its structure: bonds 0.02 Å shorter moved one molecule's Hf 4f by 0.22 eV.", "substrate": {"about": "Its own lines are of a hole on one atom near the clean slab's middle, which is only 5 Å under its outermost atoms, moved by their initial-state shifts to the mean of that element's atoms there.", "binding_energy_eV": {"Al 2p3/2": {"r²SCAN": 79.2, "HSE06": 79.16, "PBEsol": 78.93}, "O 1s": {"r²SCAN": 536.03, "HSE06": 535.99, "PBEsol": 536.04}}, "standard_deviation_of_those_atoms'_levels_in_r²SCAN_eV": {"Al": 0.38, "O": 0.44}, "electronic_permittivity_in_the_slab's_middle_in_r²SCAN": 2.8, "change_of_the_vacuum_level_from_the_clean_face's_in_r²SCAN_eV": -0.07}, "lines": [{"line": "F 1s", "atom": "F1", "which_is": "F in CF3COOH (which has no bond to the surface), bonded to C", "atoms_like_it_with_itself": 3, "bond_lengths_ang": {"C": [1.35]}, "height_over_the_clean_face's_outermost_heavy_atom_ang": 0.3, "binding_energy_eV": {"r²SCAN": 693.59, "HSE06": 693.63, "PBEsol": 693.47}, "shifts": [{"from": "free CF3COOH's F bonded to C", "eV": {"r²SCAN": -0.99, "HSE06": -0.99, "PBEsol": -1.06}, "initial-state_part_in_r²SCAN_eV": 0.07, "final-state_part_in_r²SCAN_eV": -1.06}], "in_r²SCAN": {"bader_charge_without_and_with_the_hole_e": [-0.66, 0.07], "species'_gain_of_bader_electrons_with_the_hole": 0.07, "range_of_the_like_atoms'_initial-state_shifts_from_this_one_eV": [-0.08, 0.02], "correction_for_the_hole's_images_already_included_eV": 3.04}}, {"line": "O 1s", "atom": "O2", "which_is": "O in CF3COOH (which has no bond to the surface), bonded to C", "atoms_like_it_with_itself": 1, "bond_lengths_ang": {"C": [1.22]}, "hydrogen_bonds": ["accepted from O, 1.71 Å from the H"], "height_over_the_clean_face's_outermost_heavy_atom_ang": -1.0, "binding_energy_eV": {"r²SCAN": 537.76, "HSE06": 537.72, "PBEsol": 537.72}, "shifts": [{"from": "the substrate's own line", "eV": {"r²SCAN": 1.73, "HSE06": 1.73, "PBEsol": 1.68}, "initial-state_part_in_r²SCAN_eV": 1.27, "final-state_part_in_r²SCAN_eV": 0.46}, {"from": "free CF3COOH's O bonded to C", "eV": {"r²SCAN": -1.7, "HSE06": -1.78, "PBEsol": -1.76}, "initial-state_part_in_r²SCAN_eV": -0.32, "final-state_part_in_r²SCAN_eV": -1.38}], "in_r²SCAN": {"bader_charge_without_and_with_the_hole_e": [-1.22, -0.69], "species'_gain_of_bader_electrons_with_the_hole": 0.12, "correction_for_the_hole's_images_already_included_eV": 2.93}}, {"line": "C 1s", "atom": "C3", "which_is": "C in CF3COOH (which has no bond to the surface), bonded to 2 O and C", "atoms_like_it_with_itself": 1, "bond_lengths_ang": {"O": [1.22, 1.27], "C": [1.55]}, "height_over_the_clean_face's_outermost_heavy_atom_ang": 0.1, "rerun": "So r²SCAN and HSE06 were run again from r²SCAN's own ground state, which stops sooner, with less of that transfer, and those are the values here. Where a transfer is real, the first value may be the better one. PBEsol's correction for the images takes the new dipole too. At first r²SCAN gave 294.37 eV.", "doubt": "Its energy was slow to settle, probably as electrons drifted into a level that the hole pulls down. So every functional's value may include some or all of that transfer, and a measured line may be split, or lie higher. ", "binding_energy_eV": {"r²SCAN": 294.7, "HSE06": 294.99, "PBEsol": 294.41}, "shifts": [{"from": "free CF3COOH's C bonded to 2 O and C", "eV": {"r²SCAN": -1.7, "HSE06": -1.66, "PBEsol": -1.84}, "initial-state_part_in_r²SCAN_eV": -0.3, "final-state_part_in_r²SCAN_eV": -1.4}], "in_r²SCAN": {"bader_charge_without_and_with_the_hole_e": [1.8, 0.6], "species'_gain_of_bader_electrons_with_the_hole": 0.26, "correction_for_the_hole's_images_already_included_eV": 2.93}}, {"line": "O 1s", "atom": "O4", "which_is": "O in CF3COOH (which has no bond to the surface), bonded to H and C", "atoms_like_it_with_itself": 1, "bond_lengths_ang": {"H": [1.12], "C": [1.27]}, "hydrogen_bonds": ["donated to O, 1.30 Å from the H"], "height_over_the_clean_face's_outermost_heavy_atom_ang": 0.8, "binding_energy_eV": {"r²SCAN": 538.53, "HSE06": 538.51, "PBEsol": 538.47}, "shifts": [{"from": "the substrate's own line", "eV": {"r²SCAN": 2.5, "HSE06": 2.52, "PBEsol": 2.43}, "initial-state_part_in_r²SCAN_eV": 1.82, "final-state_part_in_r²SCAN_eV": 0.68}, {"from": "free CF3COOH's O bonded to H and C", "eV": {"r²SCAN": -2.83, "HSE06": -2.87, "PBEsol": -2.85}, "initial-state_part_in_r²SCAN_eV": -1.33, "final-state_part_in_r²SCAN_eV": -1.5}], "in_r²SCAN": {"bader_charge_without_and_with_the_hole_e": [-1.22, -0.69], "species'_gain_of_bader_electrons_with_the_hole": 0.15, "correction_for_the_hole's_images_already_included_eV": 3.02}}, {"line": "C 1s", "atom": "C5", "which_is": "C in CF3COOH (which has no bond to the surface), bonded to 3 F and C", "atoms_like_it_with_itself": 1, "bond_lengths_ang": {"F": [1.33, 1.34, 1.35], "C": [1.55]}, "height_over_the_clean_face's_outermost_heavy_atom_ang": 0.6, "binding_energy_eV": {"r²SCAN": 297.98, "HSE06": 298.26, "PBEsol": 297.7}, "shifts": [{"from": "free CF3COOH's C bonded to 3 F and C", "eV": {"r²SCAN": -1.15, "HSE06": -1.13, "PBEsol": -1.21}, "initial-state_part_in_r²SCAN_eV": -0.12, "final-state_part_in_r²SCAN_eV": -1.03}], "in_r²SCAN": {"bader_charge_without_and_with_the_hole_e": [1.85, 0.93], "species'_gain_of_bader_electrons_with_the_hole": 0.09, "correction_for_the_hole's_images_already_included_eV": 3.05}}], "agreement_of_the_functionals": {"shifts_whose_sign_they_agree_on": 7, "shifts_whose_sign_they_disagree_on": 0, "their_mean_span": "0.08 eV, or 5% of the shifts' mean size"}, "clean_face's_top_atoms'_binding_energies_in_r²SCAN_eV": ["O bonded to H and 2 Al, 1.3 Å deep: 537.32", "O bonded to H and 2 Al, 2.4 Å deep: 537.54", "O bonded to H and Al, 0.0 Å deep: 536.31", "O bonded to H and Al, 0.5 Å deep: 537.19", "O bonded to H and 3 Al, 2.9 Å deep: 537.35", "O bonded to 3 Al, 2.8 Å deep: 535.97", "O bonded to 3 Al, 2.8 Å deep: 536.76", "O bonded to 2 Al, 2.5 Å deep: 535.84"], "structure": {"about": "In Å, with z along the outward normal. The atoms with lines are numbered, and the rest of the species and the slab's nearest atoms follow.", "cell_ang": [[10.363, 0.0, 0.0], [-0.074, 10.699, 0.0], [0.0, 0.0, 24.0]], "atoms": ["F1 0.00 0.00 0.00", "O2 -2.39 -1.59 -1.34", "C3 -2.10 -1.08 -0.27", "O4 -2.86 -0.41 0.51", "C5 -0.65 -1.16 0.26", "F -0.60 -1.37 1.57", "F 0.05 -2.13 -0.35", "H -3.89 -0.27 0.07", "O -5.08 0.04 -0.35", "H -1.41 -2.77 -2.10", "H -5.19 0.95 -0.06", "H -8.34 -0.86 -0.92", "O -1.06 -3.27 -2.88", "Al -5.99 -0.20 -1.87", "H -3.50 0.56 -2.92", "O -2.17 1.03 -2.82", "O -2.46 -1.24 -4.36", "Al -1.28 -0.11 -3.79", "O 0.30 -0.80 -3.13", "O -7.52 -1.15 -1.33", "O -1.55 -4.79 -0.96", "Al -4.30 -1.50 -3.90", "Al 0.50 -2.49 -3.56", "O -4.47 0.21 -3.23", "O 1.85 -3.43 -2.85", "O -3.77 -3.18 -4.07", "O -5.68 -1.82 -2.67"]}, "run_times": ["the ground state of a slab in VASP, in PBEsol and then r²SCAN and then HSE06, with its answer to a field (119 atoms): 864 s on 16 vCPUs (AMD EPYC).", "a core hole of a slab in VASP, in PBEsol and then r²SCAN and then HSE06, 5 runs (119 atoms): 435 to 729 s each on 16 vCPUs (AMD EPYC, Intel Xeon).", "a core hole of a slab in VASP, in r²SCAN and then HSE06 (119 atoms): 780 s on 16 vCPUs (Intel Xeon)."]}